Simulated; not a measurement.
{"formula": "Cu3Si", "space_group": "Pmmn", "property": "phonon spectrum", "method": {"name": "harmonic phonons by finite displacements in r²SCAN", "program": "The DFT code for the forces and phonopy 4.13 for the interpolation, with our own scripts for the force constants and sums", "known_error": "In our tests on crystals that r²SCAN makes metals without moments, the entropy at 298 K was typically 2% from the measured one and at worst 13% too low (13 crystals), the highest optical frequency at Γ, without any longitudinal shift, typically 4% and at worst 14% (14), and the zone's boundary wasn't tested."}, "notes": ["The force constants are from frozen waves at 9 distinct wavevectors, on a superlattice that is at least 12 Å across.", "The electrons are smeared by 0.15 eV, which weakens any anomaly that comes from the Fermi surface.", "The sums over the modes are given whether or not the crystal survives to each temperature, and leave out anharmonicity, thermal expansion and the electrons' part.", "The k-points can move a metal's low modes far: in our tests a denser mesh raised one by half in one metal, and made a large imaginary one real in another.", "An instability that the Fermi surface causes between the calculated wavevectors could be missed, as could a weak one to a uniform strain.", "The Debye temperature is that of a Debye spectrum with the same mean frequency, and can lie far from the usual one, which rests on the sound waves.", "The dispersion's lines are in the reciprocal axes of the conventional cell, and run from Γ up to the wave that doubles the primitive cell. A point with * is interpolated, which is least sure for the lowest branches, and can make a real mode imaginary.", "Wavevectors q are in the reciprocal axes of the conventional cell."], "structure": {"origin_choice": 2, "cell": {"a": 4.083, "b": 5.134, "c": 4.44}, "sites": [["Cu", "2a", 0.25, 0.25, 0.1528], ["Cu", "4e", 0.25, 0.0008, 0.666], ["Si", "2b", 0.25, 0.75, 0.1816]], "relaxed_in": "r²SCAN", "starting_structure": "a calculated one from the Alexandria database"}, "values": {"has_imaginary_modes": false, "highest_frequency_cm-1": 323, "optical_frequencies_at_gamma_cm-1": [114, 124, 125, 128, 132, 138, 165, 177, 182, 189, 193, 197, 206, 207, 210, 253, 260, 271, 282, 291, 318], "frequencies_at_zone_boundary_cm-1": {"q = (0, 0, 1/2)": [64, 71, 80, 112, 119, 130, 134, 140, 158, 164, 172, 175, 176, 181, 204, 215, 221, 226, 260, 272, 273, 293, 293, 301], "q = (0, 1/2, 0)": [79, 79, 81, 81, 132, 132, 153, 153, 159, 159, 162, 162, 174, 174, 207, 207, 214, 214, 252, 252, 272, 272, 301, 301], "q = (0, 1/2, 1/2)": [89, 89, 94, 94, 120, 120, 145, 145, 154, 154, 165, 165, 190, 190, 211, 211, 222, 222, 256, 256, 292, 292, 295, 295], "q = (1/2, 0, 0)": [93, 93, 96, 96, 104, 104, 139, 139, 162, 162, 171, 171, 183, 183, 198, 198, 218, 218, 265, 265, 282, 282, 321, 321], "q = (1/2, 1/2, 1/2)": [94, 94, 110, 110, 120, 120, 138, 138, 149, 149, 174, 174, 177, 177, 196, 196, 227, 227, 272, 272, 276, 276, 316, 316], "q = (1/2, 0, 1/2)": [96, 96, 110, 110, 112, 112, 132, 132, 138, 138, 179, 179, 185, 185, 192, 192, 220, 220, 278, 278, 291, 291, 314, 314], "q = (1/2, 1/2, 0)": [98, 98, 105, 105, 106, 106, 144, 144, 152, 152, 166, 166, 196, 196, 204, 204, 211, 211, 261, 261, 277, 277, 323, 323]}, "dispersion_cm-1": {"(ζ, 0, 0)": {"ζ = 0": [0, 0, 0, 114, 124, 125, 128, 132, 138, 165, 177, 182, 189, 193, 197, 206, 207, 210, 253, 260, 271, 282, 291, 318], "ζ = 1/8*": [32, 32, 61, 108, 120, 125, 126, 130, 147, 162, 175, 177, 187, 188, 202, 207, 210, 211, 255, 265, 268, 289, 289, 315], "ζ = 1/4*": [58, 60, 98, 113, 116, 121, 123, 125, 155, 158, 164, 180, 183, 184, 195, 211, 212, 219, 260, 266, 274, 285, 302, 313], "ζ = 3/8*": [79, 80, 94, 110, 111, 111, 131, 144, 157, 159, 161, 179, 183, 187, 187, 209, 212, 223, 263, 266, 280, 282, 315, 318], "ζ = 1/2": [93, 93, 96, 96, 104, 104, 139, 139, 162, 162, 171, 171, 183, 183, 198, 198, 218, 218, 265, 265, 282, 282, 321, 321]}, "(0, ζ, 0)": {"ζ = 0": [0, 0, 0, 114, 124, 125, 128, 132, 138, 165, 177, 182, 189, 193, 197, 206, 207, 210, 253, 260, 271, 282, 291, 318], "ζ = 1/8*": [17, 23, 43, 116, 118, 118, 134, 139, 139, 166, 174, 181, 185, 196, 197, 207, 208, 209, 252, 260, 270, 283, 289, 317], "ζ = 1/4*": [37, 44, 81, 108, 108, 124, 140, 142, 147, 167, 170, 177, 179, 193, 199, 207, 210, 213, 249, 259, 268, 285, 287, 313], "ζ = 3/8*": [59, 64, 93, 96, 116, 133, 143, 150, 153, 166, 167, 168, 173, 183, 203, 209, 210, 216, 249, 256, 268, 278, 293, 308], "ζ = 1/2": [79, 79, 81, 81, 132, 132, 153, 153, 159, 159, 162, 162, 174, 174, 207, 207, 214, 214, 252, 252, 272, 272, 301, 301]}, "(0, 0, ζ)": {"ζ = 0": [0, 0, 0, 114, 124, 125, 128, 132, 138, 165, 177, 182, 189, 193, 197, 206, 207, 210, 253, 260, 271, 282, 291, 318], "ζ = 1/8*": [22, 24, 49, 108, 119, 125, 128, 132, 148, 161, 180, 180, 183, 200, 202, 203, 206, 217, 255, 260, 270, 282, 291, 317], "ζ = 1/4*": [43, 46, 93, 94, 116, 124, 127, 135, 148, 163, 177, 178, 183, 191, 205, 212, 214, 222, 260, 260, 269, 283, 292, 314], "ζ = 3/8*": [59, 63, 84, 117, 117, 129, 130, 139, 142, 171, 173, 175, 181, 183, 205, 216, 218, 226, 260, 268, 271, 287, 293, 307], "ζ = 1/2": [64, 71, 80, 112, 119, 130, 134, 140, 158, 164, 172, 175, 176, 181, 204, 215, 221, 226, 260, 272, 273, 293, 293, 301]}}, "density_of_states": {"bin_width_cm-1": 20, "percent_of_modes": [0, 0, 1, 3, 8, 10, 9, 10, 9, 12, 10, 3, 2, 10, 6, 6, 0]}, "mean_frequency_cm-1": 185, "mean_frequency_by_element_cm-1": {"Cu": 160, "Si": 261}, "debye_temperature_of_the_mean_frequency_K": 355, "widest_gap_cm-1": 18, "branch_groups": [{"branches": 18, "range_cm-1": [0, 230], "kinetic_energy_percent": {"Cu": 93}}, {"branches": 6, "range_cm-1": [248, 323], "kinetic_energy_percent": {"Si": 78, "Cu": 22}}], "zero_point_energy_meV_per_atom": 34.4, "vibrational_free_energy_meV_per_atom": {"50 K": 34, "100 K": 31, "200 K": 15, "298 K": -12, "600 K": -137, "1000 K": -362}, "vibrational_entropy_J_per_K_mol_atoms": {"50 K": 2.2, "100 K": 9.1, "200 K": 21.8, "298 K": 30.7, "600 K": 47.5, "1000 K": 60.1}, "isochoric_heat_capacity_J_per_K_mol_atoms": {"50 K": 5.6, "100 K": 14.5, "200 K": 21.3, "298 K": 23.2, "600 K": 24.5, "1000 K": 24.8}, "isochoric_specific_heat_at_298_K_J_per_g_K": 0.424, "mean_on_site_force_constant_N_per_m": {"Cu": 107, "Si": 117}, "rms_displacement_along_one_axis_at_298_K_Å": {"Cu": 0.086, "Si": 0.078}, "rms_displacement_along_one_axis_at_0_K_Å": {"Cu": 0.044, "Si": 0.05}, "rms_displacement_by_axis_at_298_K_Å": {"Cu": {"a": 0.083, "b": 0.087, "c": 0.087}, "Si": {"a": 0.072, "b": 0.078, "c": 0.083}}}, "ground_state": {"method": "r²SCAN", "program": "dft", "energy_above_hull_meV_per_atom": 12, "magnetic_order": "none"}, "notes_on_the_results": {"notes": ["The zone's boundary is listed only where a wave doubles the cell. The softest mode there has 98% of its kinetic energy on Cu. Cu moves furthest."]}, "run_times": {"this_property": ["r²SCAN single point (8 atoms, 1,024 k-points): 26 s on 4 vCPUs (AMD EPYC).", "r²SCAN single point, 46 runs: from 18 s (8 atoms, 1,024 k-points) to 4.0 min (32 atoms, 256 k-points) on 16 vCPUs (AMD EPYC), summing to 61 min.", "phonopy, phonon spectrum and thermal properties from given force constants (8 atoms): 2 s on 4 vCPUs (AMD EPYC).", "phonopy, phonon density of states from given force constants (8 atoms): 2 s on 4 vCPUs (AMD EPYC).", "phonopy, phonon dispersion from given force constants (8 atoms): 1 s on 4 vCPUs (AMD EPYC).", "Together these used 16 vCPU-hours."]}}